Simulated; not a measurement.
{"material": "amorphous SiO₂/largely crystalline HfO₂ with an oxide layer of 50% B and 50% Ra", "family": "dipole layers between amorphous silica and largely crystalline hafnia", "design": {"dopant": "Ra", "codopant": "B", "share": 50}, "added_cations_1e14_per_cm2": {"B": 3.63, "Ra": 3.63}, "method": "Learned potentials made this structure. NEP89 quenched the two films, and PET-MAD relaxed them, and then, with every mass set to 25 u, melted the middle of the stack at 5000 K, held it at 3200 K for 4.5 ps, cooled it to 1400 K in 9 ps and then to 100 K, and relaxed it. r²SCAN at 500 eV (PAW, Γ point, dipole correction) then relaxed it for up to 12 steps, towards 0.12 eV/Å. Atoms tagged 0 stayed where the potentials put them, and those tagged 2 moved as one body. The undoped stacks' and crystalline oxides' values were calculated beforehand in the DFT code, with the same PAW files. A threshold shift is the vacuum step of a blank, which is the same stack with a layer of HfO₂, less this stack's.", "check_against_measurements": "This method missed its check: for six elements, differences between mean shifts were 0.32 V off, where 0.25 was allowed and predicting no change gives 0.44. That supports a large change's direction, and not its size. The other quantities are unchecked. No measured shift was compared for B. No measured shift was compared for Ra.", "limits": "There is no silicon channel, gate metal or fixed charge, and the layer was put at the interface by hand. The potentials have no explicit long-range electrostatics. PET-MAD's energies favour large dipoles more than r²SCAN's do, so it probably exaggerates differences between layers. The slab's free faces can set its gap. The melt's height is fixed by an assumed volume for each oxide, which the added thickness mostly repeats.", "note": "This is one small glass. Its step scatters from glass to glass by 0.6 to 1.2 V, depending on the layer, so only the mean of many is a prediction. A state's shares are as the DFT code divides it among the atoms, and another division would give other shares.", "zero_of_the_shifts": "The blank only adds HfO₂ to HfO₂, which should shift nothing, yet its vacuum step lies 0.26 ± 0.05 V from that of the stack with no layer, for an unknown cause. So the zero of these shifts is unsure by about that much, and those from the blank were mostly more negative than the measured ones.", "threshold_shift_of_all_cells_V": {"mean": -0.933, "standard_error": 0.08, "cells": 128, "mean_from_the_stack_with_no_layer": -0.669}, "r2SCAN": {"vacuum_step_hafnia_less_silica_eV": -1.341, "slab_gap_eV": 3.796, "highest_filled_state_shares": {"Si": 0.03, "O": 0.91, "Hf": 0.01, "B": 0.0, "Ra": 0.05}, "lowest_empty_state_shares": {"Si": 0.0, "O": 0.41, "Hf": 0.57, "B": 0.0, "Ra": 0.02}, "threshold_shift_V": -0.576, "largest_force_left_eV_per_angstrom": 0.116, "dopants": {"B": {"effective_coordination_number": 2.93, "oxygen_bond_angstrom": 1.369, "share_of_its_oxygens_on_Si": 0.2, "share_of_its_oxygens_on_Hf": 0.5}, "Ra": {"effective_coordination_number": 5.77, "oxygen_bond_angstrom": 2.797, "share_of_its_oxygens_on_Si": 0.19, "share_of_its_oxygens_on_Hf": 0.67}}, "Si_O_Si_bridges": 47, "oxygens_on_one_Si": 3, "O_O_bonds": 0}, "structure_from_the_learned_potentials": {"cell_angstrom": [10.5, 10.5, 29.0], "elements": "Si Si O O Si O Si O O O O O Si O O O Si O O O O Si O O Si O O O O O Si O O O O O O Si O O Si O O O Si O O O O O O Si O Si O O O Si O Si Si O Si Si Si Si Si O Si O Si O O O O Hf O Hf O O Hf O O Hf Hf Hf O Hf Hf O Hf O O O O O O O O Hf Hf O O O Hf Hf O Hf O O O O O Hf O O Hf Hf O O O Hf O O O O O Hf O O O Hf Hf O O O O Hf Hf Hf O O O O O O B B Ra O Ra B O B O O Ra O O Ra O O", "tags": "111011001010100101001111001110011000111011100111001000000111101000000110222122221111121121111222212122212212221121122211112111211122212211212121111111111111111111", "positions_angstrom": [[0.149, 7.484, 11.276], [9.894, 4.649, 11.187], [9.74, 7.483, 9.903], [8.092, 8.083, 7.643], [0.204, 2.848, 8.945], [2.92, 7.085, 13.594], [3.524, 4.917, 7.668], [3.116, 3.634, 6.724], [9.714, 8.368, 12.29], [4.098, 6.416, 5.177], [4.223, 3.685, 11.65], [0.769, 2.7, 5.747], [2.671, 0.466, 12.134], [2.774, 8.664, 6.146], [2.64, 6.227, 7.309], [7.521, 1.496, 9.744], [5.498, 5.743, 5.809], [0.109, 4.262, 9.776], [1.29, 6.825, 5.221], [4.812, 10.078, 5.741], [5.347, 9.531, 9.749], [4.275, 4.942, 10.592], [0.163, 5.914, 11.854], [3.663, 1.507, 12.964], [6.309, 0.128, 5.935], [5.06, 5.32, 7.315], [4.782, 8.294, 11.94], [3.611, 6.222, 11.266], [3.453, 4.556, 9.24], [6.863, 2.955, 7.378], [2.055, 2.389, 6.704], [5.068, 1.674, 9.089], [3.226, 0.514, 10.606], [10.346, 6.828, 7.562], [1.585, 2.335, 8.262], [8.13, 5.674, 8.656], [1.128, 1.101, 12.254], [7.374, 0.93, 11.299], [6.196, 1.822, 12.015], [6.619, 6.899, 5.753], [10.272, 1.767, 11.657], [10.358, 1.723, 10.044], [6.894, 7.37, 10.494], [3.594, 10.123, 8.176], [2.75, 7.057, 5.916], [8.311, 5.062, 11.15], [5.859, 5.02, 10.164], [7.033, 9.854, 11.531], [6.418, 1.572, 5.176], [9.166, 7.465, 5.321], [8.826, 1.136, 12.034], [3.431, 10.082, 6.569], [10.021, 4.987, 5.81], [7.791, 7.989, 6.035], [2.642, 0.963, 6.205], [6.151, 4.342, 5.201], [6.517, 0.387, 7.52], [3.172, 7.686, 12.106], [1.706, 7.892, 11.203], [4.321, 0.25, 9.439], [4.866, 2.544, 12.604], [9.66, 3.036, 7.731], [7.258, 5.801, 10.105], [9.029, 7.041, 8.482], [10.364, 6.546, 5.951], [6.956, 3.012, 5.745], [6.589, 1.735, 8.405], [8.534, 3.008, 5.348], [9.867, 3.431, 6.156], [10.179, 3.355, 12.174], [6.009, 8.699, 10.959], [7.341, 9.453, 5.482], [6.07, 7.369, 23.818], [8.463, 9.118, 21.811], [3.263, 0.368, 23.766], [5.611, 3.88, 18.397], [5.741, 2.119, 22.007], [9.88, 0.365, 22.296], [6.07, 0.37, 23.819], [3.213, 9.12, 21.809], [7.339, 9.035, 15.952], [0.73, 6.947, 16.358], [6.631, 2.125, 18.235], [2.982, 1.879, 19.719], [0.083, 3.902, 18.084], [7.214, 9.118, 23.396], [2.661, 0.785, 16.381], [8.146, 2.124, 19.707], [4.628, 7.369, 22.292], [7.383, 9.353, 17.986], [2.999, 9.076, 19.617], [3.7, 2.778, 15.644], [6.891, 5.469, 18.046], [5.741, 5.618, 22.006], [3.212, 2.12, 21.809], [0.821, 0.366, 23.822], [3.212, 5.622, 21.81], [5.332, 3.3, 13.999], [8.511, 3.87, 23.77], [8.208, 5.576, 19.695], [1.966, 5.616, 23.397], [6.07, 3.87, 23.82], [0.491, 9.118, 22.009], [4.559, 9.014, 18.177], [7.215, 5.618, 23.397], [1.966, 2.117, 23.397], [4.418, 0.365, 20.037], [7.215, 2.118, 23.397], [0.82, 3.867, 23.825], [3.261, 3.869, 23.765], [7.107, 7.381, 19.776], [4.43, 7.332, 20.126], [8.462, 2.12, 21.812], [5.702, 7.248, 18.329], [1.902, 7.346, 20.053], [3.262, 7.369, 23.768], [9.878, 7.366, 22.297], [4.629, 3.87, 22.292], [1.75, 8.743, 17.999], [9.596, 3.932, 20.136], [4.139, 3.811, 20.001], [3.138, 5.728, 19.734], [0.49, 5.617, 22.01], [6.195, 7.512, 16.296], [1.565, 5.37, 18.529], [9.669, 7.568, 19.993], [0.49, 2.117, 22.012], [5.761, 0.288, 18.302], [1.569, 2.679, 18.622], [1.885, 0.246, 19.747], [0.822, 7.367, 23.821], [1.967, 9.116, 23.396], [9.878, 3.866, 22.298], [10.5, 3.964, 16.12], [8.511, 7.369, 23.771], [8.512, 0.367, 23.769], [7.004, 0.332, 19.955], [8.269, 9.207, 19.812], [4.63, 0.37, 22.294], [0.576, 7.148, 18.478], [5.741, 9.12, 22.006], [9.529, 0.309, 20.066], [8.462, 5.621, 21.812], [4.38, 5.695, 18.135], [10.097, 7.477, 14.412], [5.742, 3.844, 16.266], [3.454, 1.808, 16.629], [10.253, 7.668, 15.784], [1.762, 4.885, 14.325], [9.403, 8.472, 16.523], [0.371, 0.419, 17.509], [4.954, 3.297, 15.331], [5.983, 10.455, 16.18], [9.266, 8.248, 13.574], [9.483, 5.712, 18.128], [2.77, 9.513, 12.795], [8.114, 4.985, 15.592], [4.138, 1.944, 17.877], [9.23, 2.385, 18.065], [3.512, 8.935, 15.384], [8.122, 8.747, 14.092], [6.988, 3.9, 19.965]]}, "structure_after_r2SCAN": {"cell_angstrom": [10.5, 10.5, 29.0], "elements": "Si Si O O Si O Si O O O O O Si O O O Si O O O O Si O O Si O O O O O Si O O O O O O Si O O Si O O O Si O O O O O O Si O Si O O O Si O Si Si O Si Si Si Si Si O Si O Si O O O O Hf O Hf O O Hf O O Hf Hf Hf O Hf Hf O Hf O O O O O O O O Hf Hf O O O Hf Hf O Hf O O O O O Hf O O Hf Hf O O O Hf O O O O O Hf O O O Hf Hf O O O O Hf Hf Hf O O O O O O B B Ra O Ra B O B O O Ra O O Ra O O", "tags": "111011001010100101001111001110011000111011100111001000000111101000000110222122221111121121111222212122212212221121122211112111211122212211212121111111111111111111", "positions_angstrom": [[0.316, 7.459, 11.156], [9.967, 4.651, 11.138], [9.771, 7.481, 9.878], [8.092, 8.083, 7.643], [0.206, 2.83, 8.933], [2.975, 7.019, 13.448], [3.524, 4.917, 7.668], [3.116, 3.634, 6.724], [10.036, 8.41, 12.22], [4.098, 6.416, 5.177], [4.209, 3.656, 11.589], [0.769, 2.7, 5.747], [2.677, 0.441, 12.096], [2.774, 8.664, 6.146], [2.64, 6.227, 7.309], [7.566, 1.49, 9.698], [5.498, 5.743, 5.809], [0.157, 4.258, 9.726], [1.29, 6.825, 5.221], [4.812, 10.078, 5.741], [5.349, 9.534, 9.753], [4.344, 4.909, 10.542], [0.279, 5.903, 11.75], [3.677, 1.485, 12.904], [6.309, 0.128, 5.935], [5.06, 5.32, 7.315], [4.874, 8.321, 11.966], [3.804, 6.264, 11.143], [3.471, 4.526, 9.222], [6.863, 2.955, 7.378], [2.055, 2.389, 6.704], [5.077, 1.673, 9.086], [3.204, 0.538, 10.56], [10.346, 6.828, 7.562], [1.585, 2.335, 8.262], [8.13, 5.674, 8.656], [1.129, 1.066, 12.241], [7.418, 0.898, 11.239], [6.166, 1.721, 11.889], [6.619, 6.899, 5.753], [10.294, 1.762, 11.642], [10.361, 1.708, 10.03], [6.898, 7.323, 10.47], [3.594, 10.123, 8.176], [2.75, 7.057, 5.916], [8.377, 5.046, 11.126], [5.935, 4.907, 10.131], [7.155, 9.804, 11.43], [6.418, 1.572, 5.176], [9.166, 7.465, 5.321], [8.828, 1.182, 12.028], [3.431, 10.082, 6.569], [10.021, 4.987, 5.81], [7.791, 7.989, 6.035], [2.642, 0.963, 6.205], [6.151, 4.342, 5.201], [6.517, 0.387, 7.52], [3.259, 7.681, 12.015], [1.867, 7.841, 10.993], [4.324, 0.25, 9.436], [4.884, 2.497, 12.504], [9.66, 3.036, 7.731], [7.286, 5.762, 10.098], [9.029, 7.041, 8.482], [10.364, 6.546, 5.951], [6.956, 3.012, 5.745], [6.589, 1.735, 8.405], [8.534, 3.008, 5.348], [9.867, 3.431, 6.156], [10.253, 3.362, 12.127], [6.06, 8.686, 10.932], [7.341, 9.453, 5.482], [6.432, 7.161, 23.521], [8.824, 8.91, 21.514], [3.625, 0.16, 23.469], [5.96, 3.673, 18.162], [6.103, 1.911, 21.71], [10.241, 0.157, 21.999], [6.432, 0.161, 23.521], [3.575, 8.912, 21.512], [7.616, 8.901, 15.755], [0.988, 6.741, 16.019], [6.97, 1.91, 18.016], [3.305, 1.672, 19.432], [0.436, 3.69, 17.782], [7.576, 8.91, 23.099], [3.038, 0.664, 16.105], [8.512, 1.914, 19.418], [4.99, 7.161, 21.994], [7.605, 9.068, 17.781], [3.322, 8.866, 19.303], [3.904, 2.811, 15.544], [7.223, 5.281, 17.806], [6.103, 5.41, 21.709], [3.574, 1.912, 21.512], [1.183, 0.157, 23.525], [3.574, 5.414, 21.512], [5.453, 3.277, 13.826], [8.873, 3.662, 23.473], [8.567, 5.378, 19.405], [2.328, 5.408, 23.099], [6.432, 3.662, 23.523], [0.853, 8.909, 21.711], [4.879, 8.808, 17.91], [7.577, 5.41, 23.1], [2.328, 1.908, 23.099], [4.765, 0.171, 19.774], [7.577, 1.91, 23.1], [1.182, 3.659, 23.527], [3.623, 3.66, 23.468], [7.47, 7.171, 19.54], [4.786, 7.116, 19.841], [8.824, 1.912, 21.515], [6.078, 7.064, 18.065], [2.25, 7.146, 19.749], [3.624, 7.161, 23.47], [10.24, 7.158, 22.0], [4.991, 3.662, 21.995], [2.108, 8.513, 17.667], [9.965, 3.73, 19.862], [4.494, 3.624, 19.744], [3.484, 5.525, 19.425], [0.852, 5.409, 21.713], [6.524, 7.322, 15.996], [1.91, 5.182, 18.226], [10.036, 7.338, 19.716], [0.852, 1.909, 21.714], [6.083, 0.089, 18.078], [1.944, 2.498, 18.314], [2.239, 0.035, 19.424], [1.184, 7.158, 23.524], [2.329, 8.907, 23.098], [10.24, 3.658, 22.0], [10.832, 3.71, 15.852], [8.873, 7.161, 23.474], [8.873, 0.159, 23.472], [7.374, 0.106, 19.703], [8.651, 9.006, 19.522], [4.992, 0.162, 21.996], [0.916, 6.943, 18.162], [6.102, 8.911, 21.709], [9.898, 0.097, 19.777], [8.824, 5.413, 21.514], [4.726, 5.506, 17.846], [10.031, 7.183, 14.238], [6.095, 3.61, 16.061], [3.754, 1.719, 16.419], [10.442, 7.438, 15.561], [1.991, 4.719, 14.081], [9.715, 8.299, 16.368], [0.694, 0.232, 17.102], [5.179, 3.22, 15.175], [6.297, 10.321, 15.979], [9.476, 8.213, 13.439], [9.823, 5.496, 17.827], [2.781, 9.466, 12.678], [8.411, 4.828, 15.397], [4.489, 1.787, 17.639], [9.569, 2.179, 17.788], [3.825, 8.759, 15.235], [8.458, 8.936, 13.926], [7.358, 3.696, 19.703]]}, "run_times": ["melt and quench of 2 cells with the learned potential PET-MAD, 64 runs (162 atoms): 3,363 to 5,382 s each on 4 vCPUs (AMD EPYC).", "r²SCAN relaxation, 128 runs (162 atoms): 277 to 1,927 s each on 16 vCPUs (AMD EPYC, Intel Xeon).", "HSE06 single point, 4 runs (162 atoms): 402 to 919 s each on 16 vCPUs (AMD EPYC, Intel Xeon)."]}